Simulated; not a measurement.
{"formula": "BiSb7Te12", "space_group": "C2/m", "property": "point defect", "of": {"defect": "Pb on Bi's site"}, "method": {"name": "HSE06 supercell at one k-point, with the atoms held where r²SCAN+rVV10 left them after a search in PBEsol, and corrected for its size", "program": "VASP 6.6.1, with our DFT code for the band gap and the permittivities, and pydefect 0.10.1 for the correction", "known_error": "Only two deep acceptors' levels were checked, which were 0.06 and 0.13 eV deeper than measured."}, "notes": ["Spin–orbit coupling is left out, and could move a level in the 6p shell of Pb by half an eV or more, though hardly one in its 6s shell.", "Only the nearest neighbours are listed, so longer bonds may be left out.", "A shallow level's depth isn't the hybrid's own, since the model takes its mass and permittivity from the study in r²SCAN.", "The remaining notes are on the crystal's structure and ground state.", "The ground state's band edges weren't searched for again with spin–orbit coupling, so its gap with that may be too wide. The ground state's two gaps alone don't show whether spin–orbit coupling has inverted the bands.", "Without spin–orbit coupling, the gap in r²SCAN+rVV10 of a compound of Pb, Bi or Po can be far wider than the real one, as it is in PbTe and Bi₂Te₃.", "With spin–orbit coupling a gap in r²SCAN+rVV10 is usually too narrow, unless the bands are inverted, so it needn't be nearer the real one than the gap without."], "caution": "Some of these results are doubtful; see the notes after them.", "structure": {"cell": {"a": 14.898, "b": 17.192, "c": 11.474, "beta": 115.62}, "sites": [["Bi", "4i", 0.1035, 0, 0.8066], ["Sb", "4i", 0.3949, 0, 0.1879], ["Sb", "8j", 0.1004, 0.2498, 0.8055], ["Sb", "8j", 0.146, 0.375, 0.1919], ["Sb", "8j", 0.1477, 0.1257, 0.1908], ["Te", "2a", 0, 0, 0], ["Te", "2b", 0, 0.5, 0], ["Te", "4g", 0, 0.2499, 0], ["Te", "4i", 0.2198, 0, 0.6411], ["Te", "4i", 0.2852, 0, 0.3531], ["Te", "8j", 0.0341, 0.3754, 0.3547], ["Te", "8j", 0.0393, 0.1284, 0.3591], ["Te", "8j", 0.215, 0.2503, 0.6455], ["Te", "8j", 0.2491, 0.3741, -0.0004]], "relaxed_in": "r²SCAN+rVV10", "starting_structure": "an ordered model of a disordered alloy, made by putting other elements into a structure from the Materials Project or the Crystallography Open Database and relaxing it with the learned potential PET-OMat"}, "values": {"host_band_gap_eV": 0.48, "stable_charges": [0, -1], "transition_levels": [{"charges": "0/-1", "above_valence_band_eV": 0.0, "below_conduction_band_eV": 0.48, "kind": "shallow acceptor"}]}, "ground_state": {"method": "r²SCAN+rVV10", "program": "our DFT code", "energy_above_hull_meV_per_atom": 0, "magnetic_order": "none"}, "notes_on_the_results": {"notes": ["Charges from +1 to −1 were calculated, in a supercell of 80 atoms whose images lie 13.7 Å apart. There, at one mean-value k-point, away from Γ, VASP relaxed eight defect structures with PBEsol, and then, with r²SCAN+rVV10, the best at each charge that the defect held. A relaxation stops, often at its first step in the second functional, once it is predicted to gain under 4 meV more in the first or 8 meV in the second, and that gain is counted. One that runs out of steps may have up to 50 meV left. The size correction (after Kumagai and Oba) uses a static permittivity of 24 to over 200 by axis, from our DFT code's perturbation theory with r²SCAN. That functional gives this crystal a direct gap of only 0.34 eV, so the permittivity is a rough one, from a coarse k-mesh that avoids the points of high symmetry.", "VASP then ran HSE06 on two of the defect's structures and on the perfect cell, with the atoms held. Those are the states that were stable in r²SCAN or might become so, and the hybrid hasn't tested any other charge. The valence-band top is the perfect cell's highest level, moved by r²SCAN's step from its k-point to the true top, and the gap of 0.5 eV is HSE06's by our DFT code. These values leave out spin–orbit coupling, which narrows the ground state's gap by 0.14 eV.", "As the Fermi level rises through the gap, the defect's charge goes from 0 to −1. (0/−1) is shallow: no deeper state of its hole was found, and a hydrogen-like model with a calculated band mass of 0.14 free-electron masses binds it by under 0.01 eV. No positive state was found to be stable in the gap.", "Counting from the valence-band top, the study from r²SCAN+rVV10's energies, in the same gap, has (0/−1) shallow, under 0.01 eV from the valence-band top by a hydrogen-like model.", "At a charge of −1, it has 6 Te at 3.13 to 3.27 Å, where Bi had 6 Te at 3.07 to 3.20 Å.", "In HSE06 some of the charge is in a band at a charge of 0, so that state is left out.", "These further numbers aren't settled. A state at a charge of 0 isn't counted, since some of the charge is in a band. If it is counted, then by HSE06's own states, at 0 and −1, (0/−1) lies 0.18 eV inside the valence band. The energy of so spread a hole depends on the cell. At its one k-point, the perfect crystal's highest filled level lies 0.22 eV below the valence-band top, and the hole gains up to 0.05 eV by exchange with itself."]}, "run_times": {"this_property": ["Our DFT code, r²SCAN single point (40 atoms, 8 k-points): 31 s on 4 vCPUs (Intel Xeon).", "Our DFT code, r²SCAN single point (40 atoms, 36 k-points): 30 s on 16 vCPUs (AMD EPYC).", "Our DFT code, r²SCAN single point with band energies, 4 runs (40 atoms, 3×3×3 k-mesh): from 37 s (bands at 30 k-points) to 77 s (bands at 59 k-points) on 16 vCPUs (AMD EPYC), summing to 3.2 min.", "Our DFT code, r²SCAN single point with band energies (40 atoms, 18 k-points, bands at 4 k-points): 75 s on 4 vCPUs (Intel Xeon 6975P-C).", "Our DFT code, HSE06 single point with band energies (40 atoms, 4 k-points, bands at 5 k-points): 10 min on 32 vCPUs (AMD EPYC).", "Our DFT code, r²SCAN DFPT permittivity and Born charges with their ground state (40 atoms, 9 k-points): 3.4 min on one H100 GPU.", "Our DFT code, r²SCAN DFPT Γ-point phonons with their ground state (40 atoms, 9 k-points): 11 s on one H100 GPU.", "pydefect, finite-size charge corrections, 8 runs: 2 to 4 s each on 4 vCPUs (AMD EPYC), summing to 26 s.", "Its runs, timed or not, include those on the perfect crystal, and the semilocal search for the defect's structures."]}}